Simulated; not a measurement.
{"formula": "RaGdAgS3", "space_group": "C2/m", "property": "refractive index and optical absorption", "method": {"name": "r²SCAN+rVV10 by independent particles, moved to HSE06's gap, without excitons, local fields, phonons or spin–orbit coupling", "program": "dft", "known_error": "We have no test on magnets, and in our tests on 54 other crystals with direct gaps over 1.2 eV, it missed the refractive index measured below the gap by 3% on average."}, "notes": ["In a magnet one shift for all transitions is crude, and those within an ion's own shell, which colour many such crystals, are missing. r²SCAN+rVV10 misplaces the f levels of Gd, so the transitions from or to them are unreliable.", "Spin–orbit coupling, which is left out, may change the gap and this spectrum.", "The onsets share the error of HSE06's gap. In our tests on 80 compounds of Cu or Ag, HSE06 missed the measured gap by 0.35 eV on average, and was usually too narrow.", "Coordinates of k are in the reciprocal axes of the conventional cell.", "The remaining notes are on the crystal's structure and ground state.", "Nearly all the compounds of Ra from which the hull is built are copies of like elements' compounds, so a missing competing phase is likelier than usual.", "The gap in r²SCAN+rVV10 is typically 20 to 30% too narrow, by our tests.", "r²SCAN+rVV10 can choose the wrong magnetic order, or give one to a crystal that really has none."], "caution": "Some of these results are doubtful; see the notes after them.", "values": {"refractive_index_at_long_wavelengths": 2.43, "electronic_permittivity": 5.9, "refractive_index_at_589_nm": 2.61, "refractive_index_at_589_nm_by_polarisation": {"perpendicular to the bc plane": 2.57, "along c": 2.61, "along b": 2.65}, "birefringence_at_long_wavelengths": 0.025, "birefringence_at_589_nm": 0.083, "abbe_number": null, "onset_of_direct_absorption_at_1_per_μm_eV": 2.57, "onset_above_band_gap_eV": 0.55, "onset_of_direct_absorption_at_10_per_μm_eV": 3.24, "direct_absorption_at_589_nm_per_μm": 0.012, "efficiency_of_an_ideal_solar_cell_0.5_μm_thick_by_direct_absorption_percent": 11.5}, "structure": {"cell": {"a": 17.692, "b": 4.117, "c": 8.652, "beta": 102.72}, "sites": [["Ag", "4i", 0.0182, 0, 0.7084], ["Ra", "4i", 0.3638, 0, 0.9299], ["Gd", "4i", 0.3374, 0, 0.4212], ["S", "2a", 0, 0, 0], ["S", "2d", 0, 0.5, 0.5], ["S", "4i", 0.1748, 0, 0.3702], ["S", "4i", 0.174, 0, 0.7977]], "relaxed_in": "r²SCAN+rVV10", "starting_structure": "a guess, made by putting other elements into another crystal's structure, with its cell estimated from like compounds, by learned potentials and a fit to DFT's volumes"}, "ground_state": {"method": "r²SCAN+rVV10", "program": "dft", "energy_above_hull_meV_per_atom": 16, "magnetic_order": "antiferromagnetic"}, "notes_on_the_results": {"notes": ["Every transition is moved up by 0.63 eV, which makes the least direct gap 2.05 eV, as in HSE06. The band gap in HSE06 is 2.01 eV, and without phonons nothing is absorbed between the two.", "The transition across r²SCAN+rVV10's least direct gap, at the zone-boundary point k = (1, 0, 0), is forbidden or nearly so: its Kane energy 2|p|²/m is under 0.01 eV. The first transition at that point whose mean Kane energy is 1 eV or more lies 1.52 eV higher.", "Direct absorption that is under 1 per μm, but can still matter in a thick piece, begins at the least direct gap of 2.05 eV.", "Some polarisation reaches 1 per μm at 2.18 eV, and at 2.98 eV all of them do, a spread of 0.80 eV. The first polarisation lies along b and the last at 30° from a, 90° apart. In between, the strongest absorption falls back to 1.3 per μm, at 2.36 eV.", "Up to 9 eV, the mean ε₂, smoothed by 0.1 eV, has peaks of 6.2 at 4.7 eV and 7.2 at 6.4 eV.", "Light of 589 nm lies above the direct gap, so the index there is the real part of a complex one, which we haven't tested and which can change fast with the wavelength. The mean index rises by 0.1570 from 656 to 486 nm, for an Abbe number of 10.3, which doesn't count, since the crystal absorbs at or near those wavelengths.", "Sunlight (AM1.5G) offers 14.3 mA/cm² above the band gap of 2.01 eV, of which a film 500 nm thick on a mirror, with no reflection at its front, absorbs 7.4. With only the radiative loss of a perfect absorber with that gap, a film's efficiency would be 11.5%.", "The remaining notes are on the crystal's structure and ground state.", "A further run with spin–orbit coupling ended with markedly other moments than the ground state's, which may or may not be the coupling's doing."]}, "run_times": {"this_property": ["HSE06 single point with band energies (12 atoms, 25 k-points, bands at 6 k-points, spin-polarised): 53 s on 32 vCPUs (Intel Xeon).", "r²SCAN+rVV10 single point with independent-particle optics, 2 runs (12 atoms, 162 k-points, spin-polarised): 7.3 min (1 k-point for the optics, 53 empty bands) and 28 min (90 empty bands, k·p interpolation between the k-points) on 16 vCPUs (Intel Xeon).", "Together these used 9.8 vCPU-hours."]}}